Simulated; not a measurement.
{"formula": "Cs3RbRe2O8", "space_group": "C2/m", "property": "Bader charges", "method": {"name": "r²SCAN, with Bader's analysis of the density", "program": "our DFT code", "known_error": "In our tests on over 100 crystals, our DFT code's and VASP's mean charges of an element differed by 0.01 e in the median, and by about 0.3 e at most, in perchlorates, where our DFT code's match a calculation with all the electrons."}, "notes": ["Sites are numbered by element in the order of the structure's list, and are given only where an element's atoms differ by 0.05 e or more.", "A Bader charge is not an oxidation state: in a salt it's usually smaller, and in an alloy it also counts how the atoms share the space.", "Our own script averages the atoms' charges, and gives any maximum of the density on a bond between two like atoms of a non-metal or metalloid to those atoms.", "The values leave out spin–orbit coupling.", "The remaining notes are on the crystal's structure and ground state.", "r²SCAN can choose the wrong magnetic order, or give one to a crystal that really has none."], "caution": "The crystal's structure or ground state is in some doubt; see the notes after the results.", "structure": {"cell": {"a": 11.326, "b": 6.567, "c": 8.533, "beta": 92.07}, "sites": [["Cs", "2a", 0, 0, 0], ["Cs", "4i", 0.333, 0, 0.6685], ["Rb", "2c", 0, 0, 0.5], ["Re", "4i", 0.3337, 0, 0.2096], ["O", "4i", 0.1951, 0, 0.3041], ["O", "4i", 0.3489, 0, 0.0049], ["O", "8j", 0.1041, 0.2638, 0.7251]], "relaxed_in": "r²SCAN", "starting_structure": "a calculated one from the Alexandria database"}, "values": {"mean_charges_e": {"Cs": 0.89, "Rb": 0.88, "Re": 2.57, "O": -1.09}, "charges_of_unlike_sites_e": {"O1": -1.11, "O2": -1.05, "O3": -1.09}, "mean_basin_volumes_Å3": {"Cs": 36.9, "Rb": 25.0, "Re": 14.1, "O": 19.2}}, "ground_state": {"method": "r²SCAN", "program": "our DFT code", "energy_above_hull_meV_per_atom": 30, "magnetic_order": "antiferromagnetic"}, "notes_on_the_results": {"notes": ["The remaining notes are on the crystal's structure and ground state.", "The crystal's relaxation began in space group P-3m1 with 14 atoms in the primitive cell, and didn't keep that symmetry.", "Against the structure on which the magnetic orders were first compared, the lowest one's relaxation strains the crystal by up to 1.9% and shifts atoms by up to 0.19 Å.", "Where a spin is spread over several atoms, as here, the gap in r²SCAN was typically about half of HSE06's in our tests."]}, "run_times": {"this_property": ["Our DFT code, r²SCAN single point with Bader charges (28 atoms, 72 k-points, spin-polarised): 1.9 min on 16 vCPUs (Intel Xeon)."]}}